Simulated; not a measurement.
{"formula": "ZrPdAgAl", "space_group": "F-43m", "property": "orbital make-up of the electronic states", "method": {"name": "r²SCAN, with Löwdin's projections of the states", "program": "our DFT code", "known_error": "In our tests on 61 crystals, our DFT code and VASP agreed within 0.05 eV on a centre and 1 point on a share nine times in ten, but another choice of orbitals often changes a share by 10 to 60% of itself, and typically moves a centre by 0.1 eV, or by 0.3 for an early metal's d and 0.7 for a metal's p."}, "notes": ["Our DFT code projects the states on free atoms' orbitals, made orthogonal by Löwdin's method, and our own script averages over energy, so counts and shares are approximate.", "A shell's centre is the mean energy of the middle 80% of its filled states, over all its element's atoms, and its marks are the means around their 10% and 90% points. Its count includes its share of the bonds, so a formally empty shell has one too.", "Energies are from the Fermi level, and states are counted down to −12 eV, or −17 for Zr 4d and Al 3p. A shell may have gaps between its marks, so its centre is a mean and needn't be a level. Weight in a distant band can pull a mark far out, and the centre too.", "Densities of states are of both spins, and are converged to about 5%, except beside narrow peaks and in dips. Those at the Fermi level are averaged over about 0.1 eV, so beside a steep edge they take in its tail.", "The rest of the states lies in shells that aren't named, such as most elements' outer s, or in no orbital, as between the atoms. Most metals' empty p shells aren't projected on, so their neighbours' counts and shares take in part of that weight."], "structure": {"cell": {"a": 6.505}, "sites": [["Zr", "4a", 0, 0, 0], ["Pd", "4c", 0.25, 0.25, 0.25], ["Ag", "4d", 0.75, 0.75, 0.75], ["Al", "4b", 0.5, 0.5, 0.5]], "relaxed_in": "r²SCAN", "starting_structure": "a calculated one from the Alexandria database"}, "values": {"filled_shells": {"Zr 4d": {"electrons_per_atom": 3.1, "centre_eV": -2.46, "lower_mark_eV": -6.0, "upper_mark_eV": -0.3}, "Pd 4d": {"electrons_per_atom": 9.2, "centre_eV": -3.54, "lower_mark_eV": -4.9, "upper_mark_eV": -2.1}, "Ag 4d": {"electrons_per_atom": 9.7, "centre_eV": -5.69, "lower_mark_eV": -6.3, "upper_mark_eV": -4.2}, "Al 3p": {"electrons_per_atom": 2.6, "centre_eV": -2.89, "lower_mark_eV": -6.0, "upper_mark_eV": -0.5}}, "states_at_the_fermi_level_per_eV_per_atom": 0.37, "mean_states_per_eV_per_atom_in_ranges_from_the_fermi_level": {"−1.5 to 0 eV": 0.58, "−0.3 to 0 eV": 0.54, "0 to 0.3 eV": 0.27, "0 to 1.5 eV": 0.37}, "shares_at_the_fermi_level_percent": {"Zr 4d": 53, "Al 3p": 20, "Pd 4d": 12, "Ag 4d": 6, "the rest": 9}, "states_at_the_fermi_level_per_eV_per_atom_of_its_element": {"Zr 4d": 0.77, "Pd 4d": 0.18, "Ag 4d": 0.086, "Al 3p": 0.29}}, "ground_state": {"method": "r²SCAN", "program": "our DFT code", "energy_above_hull_meV_per_atom": 86, "magnetic_order": "none"}, "notes_on_the_results": {"notes": ["Within 1.5 eV of the Fermi level the density of states, per eV and atom and averaged over about 0.1 eV, is highest (0.78) at the upper end of that range. Within 1.5 eV of the Fermi level it is lowest (0.20) at +0.40 eV."]}, "run_times": {"this_property": ["Our DFT code, r²SCAN single point with density of states (4 atoms, 10×10×10 k-mesh, 18×18×18 k-mesh for the density of states): 20 s on 4 vCPUs (AMD EPYC)."]}}